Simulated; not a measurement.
{"formula": "C10H4Ba2O9", "space_group": "C2/c", "property": "Bader charges", "method": {"name": "r²SCAN+rVV10, with Bader's analysis of the density", "program": "our DFT code", "known_error": "In our tests on over 100 crystals, our DFT code's and VASP's mean charges of an element differed by 0.01 e in the median, and by about 0.3 e at most, in perchlorates, where our DFT code's match a calculation with all the electrons."}, "notes": ["Sites are numbered by element in the order of the structure's list, and are given only where an element's atoms differ by 0.05 e or more.", "A Bader charge is not an oxidation state: in a salt it's usually smaller, and in an alloy it also counts how the atoms share the space.", "Our own script averages the atoms' charges, and gives any maximum of the density on a bond between two like atoms of a non-metal or metalloid to those atoms.", "The remaining notes are on the crystal's structure and ground state.", "The gap in r²SCAN+rVV10 is typically 20 to 30% too narrow, by our tests."], "structure": {"cell": {"a": 7.784, "b": 17.489, "c": 8.97, "beta": 115.08}, "sites": [["Ba", "4e", 0, 0.0294, 0.25], ["Ba", "4e", 0, 0.4315, 0.25], ["H", "8f", 0.0646, 0.3115, 0.6133], ["H", "8f", 0.1084, 0.2201, 0.2935], ["C", "8f", 0.0739, 0.2846, 0.9386], ["C", "8f", 0.0852, 0.2057, 0.9603], ["C", "8f", 0.0936, 0.16, 0.5874], ["C", "8f", 0.2051, 0.4118, 0.9337], ["C", "8f", 0.2355, 0.3287, 0.9763], ["O", "4e", 0, 0.1854, 0.25], ["O", "8f", 0.0799, 0.0872, 0.5726], ["O", "8f", 0.1742, 0.4569, 0.0302], ["O", "8f", 0.1986, 0.4319, 0.7968], ["O", "8f", 0.2505, 0.1936, 0.6424]], "relaxed_in": "r²SCAN+rVV10", "starting_structure": "a measured one from the Crystallography Open Database"}, "values": {"mean_charges_e": {"Ba": 1.7, "H": 0.36, "C": 0.69, "O": -1.3}, "charges_of_unlike_sites_e": {"H1": 0.09, "H2": 0.63, "C1": -0.01, "C2": 0.01, "C3": 1.72, "C4": 1.75, "C5": -0.04, "O1": -1.27, "O2": -1.32, "O3": -1.31, "O4": -1.3, "O5": -1.29}, "mean_basin_volumes_Å3": {"Ba": 24.2, "H": 3.8, "C": 7.4, "O": 15.4}}, "ground_state": {"method": "r²SCAN+rVV10", "program": "our DFT code", "energy_above_hull_meV_per_atom": 121, "magnetic_order": "none"}, "run_times": {"this_property": ["Our DFT code, r²SCAN+rVV10 single point with Bader charges (50 atoms, 80 k-points): 23 s on 16 vCPUs (AMD EPYC)."]}}